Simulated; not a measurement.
{"material": "HfNi₂Ga on GaN(000-1)", "family": "contacts to nitride semiconductors", "design": {"semiconductor": "GaN", "face": "(000-1)", "contact": "HfNi2Ga"}, "name": "HfNi₂Ga on GaN(000-1)", "semiconductor": "GaN", "semiconductor_face": "(000-1)", "contact": "HfNi2Ga", "contact_structure": "relaxed from COD 1523077", "contact_space_group": "Fm-3m", "spin": "none, so any magnetic order is left out", "terminating_element": null, "segregated_element": null, "method": "Periodic cells of alternating semiconductor and contact, each with two interfaces and its own orientation of the contact, which takes the strain. The learned potential PET-MAD chose each cell's endings and arrangement. Our DFT code then relaxed all but the semiconductor's middle in r²SCAN (PAW, 480 eV). A barrier joins r²SCAN's Fermi level to the bulk's HSE06 band edges through the electrostatic potential in that middle, with spin–orbit coupling in the valence edge. It is the named face's, and the interface energy is the mean of that face's and the opposite one's. The interface energy is against the bulk semiconductor and the strained contact, whose strain energy is the learned potential's, at the chemical potentials given, which are in the middle of any range that is left free, and against the pure element for any added atoms. That with no reservoir has each cell at the potentials that favour it least, of those that the two crystals allow. A relaxation has settled once its forces are under 0.12 eV/Å and the next step promises under 0.03 eV, or once they are under 0.35 eV/Å and two steps have gained under 0.03 eV.", "check_against_measurements": {"summary": "This method failed its comparison with measurements on such contacts. Against published electron barriers of 13 contacts on GaN and AlN, it was 1.16 eV off (root mean square), though studies of n-type and p-type layers differ by more than that among themselves. Within one study, the difference between two contacts was 1.00 eV off, which is worse than the 0.42 eV of predicting none. AlGaN₂, BN, most compounds and interface energies are unchecked. That comparison came before the search was made to favour stoichiometric faces, and a rerun of most of its cases was still worse than predicting none. The calculated gaps of GaN and AlN are 3.15 and 5.61 eV, against a measured 3.43 (Liu et al., MRS Proceedings) and 6.02 (Physical Review B 82, 075208, 2010). So these values are this method's, and aren't known to be a real contact's.", "properties": {}}, "notes": ["on this polar face the barrier is rough, as the potential's slope in the semiconductor's middle is followed in a straight line to the face", "every interface is clean and at 0 K; the search lets the outer 3 to 4 Å of each crystal mix, which for a reactive metal can take up most or all of the contact, as that may be only 11 Å thick", "the search is short and can miss the lowest arrangement, and the barriers have no image lowering or band bending", "the k-mesh is shifted to leave out the zone's centre, so states at a band's very edge aren't sampled; a negative barrier means that the Fermi level lies in the band, and its size is rough", "VASP supplied the band edges' small steps from the k-mesh to the true extrema, and the spin–orbit shift", "in choosing the cells, any more or less N than a stoichiometric face has was priced at whichever end of the semiconductor's range of chemical potentials favours it least", "the search could add or remove outer atoms, so the element that meets the contact needn't be the one that usually ends this face"], "caution": "Some of these results are doubtful; see the notes after them.", "electron_barrier_eV": 1.4, "hole_barrier_eV": 1.75, "hse06_band_gap_eV": 3.15, "interface_energy_J_per_m2": 0.62, "interface_energy_with_no_reservoir_J_per_m2": 2.06, "values_are": "means over the cells", "cells_without_a_result": 0, "barrier_standard_error_eV": 0.27, "barrier_standard_error_is": "from the 0.27 eV by which such a contact's cells usually scatter", "chemical_potentials_against_the_elements_eV": {"Ga": -0.65, "N": -0.65, "Hf": -0.78, "Ni": -0.39}, "cells": [{"contact_face": "(111)", "contact_strains_percent": [-1.0, -1.0], "area_angstrom2": 61.6, "formula": "Ga72Hf21N62Ni32", "electron_barrier_eV": 1.4, "hole_barrier_eV": 1.75, "interface_energy_J_per_m2": 0.62, "rough_electron_barrier_at_the_opposite_face_eV": 0.12, "depth_of_the_deepest_atom_whose_bonding_differs_from_the_bulks_angstrom": 5.2, "k_mesh": [4, 4, 1], "largest_force_eV_per_angstrom": 0.051, "relaxation_settled": true, "thickest_mixed_layer_angstrom": 1.6, "contact_atoms": 69, "contact_atoms_over_3.6_angstrom_from_the_semiconductors": 45, "structure_from_the_learned_potential": {"lattice_angstrom": [[6.377, 5.523, 0.0], [-7.971, 2.761, 0.0], [2.512, 0.749, 38.365]], "species": ["Ni", "Ni", "Ni", "Ga", "Ga", "Ga", "Ga", "Ni", "Ni", "Ni", "Ni", "Ni", "N", "Hf", "Hf", "Hf", "N", "Hf", "N", "Ga", "N", "N", "N", "Hf", "N", "Ga", "Ga", "N", "Ga", "Ga", "Ga", "N", "N", "N", "N", "N", "Ga", "Ga", "Ga", "Ga", "Ga", "Ga", "Ga", "Ga", "Ga", "N", "N", "N", "N", "N", "N", "N", "Ga", "Ga", "Ga", "Ga", "Ga", "Ga", "Ga", "N", "N", "N", "N", "N", "N", "N", "Ga", "Ga", "Ga", "Ga", "Ga", "Ga", "Ga", "N", "N", "N", "N", "N", "N", "N", "Ga", "Ga", "Ga", "Ga", "Ga", "Ga", "Ga", "N", "N", "N", "N", "N", "N", "N", "Ga", "Ga", "Ga", "Ga", "Ga", "Ga", "Ga", "N", "N", "N", "N", "N", "N", "N", "Ga", "Ga", "Ga", "Ga", "Ga", "Ga", "Ga", "N", "N", "N", "N", "N", "N", "N", "Ga", "Ga", "Ga", "Ga", "Ga", "Ga", "N", "N", "N", "N", "N", "N", "N", "Hf", "Hf", "Hf", "Hf", "Ni", "Ni", "Ni", "Ni", "Ga", "Ni", "Ga", "Ga", "Ga", "Ni", "Ni", "Ni", "Hf", "Hf", "Hf", "Hf", "Ni", "Ni", "Ni", "Ni", "Ga", "Ga", "Ga", "Ga", "Ni", "Ni", "Ni", "Ni", "Hf", "Hf", "Hf", "Hf", "Ni", "Ni", "Ni", "Ni", "Ga", "Ga", "Ga", "Ga", "Ni", "Ni", "Ni", "Ni", "Hf", "Hf", "Hf", "Hf"], "cartesian_positions_angstrom": [[-2.875, 1.314, -13.922], [-3.719, 5.52, -14.052], [-6.866, 2.755, -13.939], [1.118, 6.373, -13.442], [5.058, 4.989, -13.481], [1.864, 2.247, -13.342], [-2.194, 3.698, -13.105], [0.235, 4.035, -13.023], [-1.22, 6.067, -12.641], [-0.651, 1.758, -12.701], [2.701, 4.476, -12.588], [-4.692, 3.136, -12.604], [-3.32, 3.677, -11.352], [3.478, 6.526, -11.217], [-7.366, 2.822, -11.223], [-3.34, 5.855, -11.158], [1.756, 6.888, -9.951], [0.629, 5.331, -10.785], [-1.259, 6.403, -10.47], [0.086, 2.693, -10.562], [2.992, 4.475, -10.566], [-1.106, 1.095, -10.202], [-6.302, 4.085, -9.95], [-4.437, 3.404, -9.7], [-3.424, 5.432, -8.985], [-1.621, 6.499, -8.492], [2.992, 3.871, -8.605], [-0.088, 5.634, -7.585], [-1.601, 1.036, -8.223], [-0.038, 3.764, -8.204], [-6.533, 3.839, -7.976], [-1.686, 8.252, -7.559], [3.209, 5.554, -7.578], [-1.622, 2.86, -7.496], [-4.767, 2.954, -7.493], [1.591, 2.928, -7.496], [1.605, 6.543, -8.002], [-3.062, 4.262, -7.424], [-4.79, 2.784, -5.465], [-3.17, 5.504, -5.468], [-1.569, 2.74, -5.486], [-0.041, 5.543, -5.545], [-0.02, -0.026, -5.541], [1.619, 2.83, -5.527], [3.208, 5.503, -5.567], [-6.402, 3.712, -4.933], [3.21, 3.695, -4.874], [-3.178, 3.605, -4.802], [-1.59, 6.457, -4.862], [-1.593, 0.901, -4.908], [0.003, 3.708, -4.901], [1.589, 6.432, -4.952], [-6.377, 3.682, -2.917], [3.188, 3.682, -2.917], [-3.188, 3.682, -2.917], [-1.594, 6.443, -2.917], [-1.594, 0.92, -2.917], [0.0, 3.682, -2.917], [1.594, 6.443, -2.917], [-4.783, 2.761, -2.277], [-3.188, 5.522, -2.277], [-1.594, 2.761, -2.277], [0.0, 5.522, -2.277], [0.0, 0.0, -2.277], [1.594, 2.761, -2.277], [3.188, 5.522, -2.277], [-4.783, 2.761, -0.32], [-3.188, 5.522, -0.32], [-1.594, 2.761, -0.32], [0.0, 5.522, -0.32], [0.0, 0.0, -0.32], [1.594, 2.761, -0.32], [3.188, 5.522, -0.32], [-6.377, 3.682, 0.32], [3.188, 3.682, 0.32], [-3.188, 3.682, 0.32], [-1.594, 6.443, 0.32], [-1.594, 0.92, 0.32], [0.0, 3.682, 0.32], [1.594, 6.443, 0.32], [-6.377, 3.682, 2.277], [3.188, 3.682, 2.277], [-3.188, 3.682, 2.277], [-1.594, 6.443, 2.277], [-1.594, 0.92, 2.277], [0.0, 3.682, 2.277], [1.594, 6.443, 2.277], [-4.783, 2.761, 2.917], [-3.188, 5.522, 2.917], [-1.594, 2.761, 2.917], [0.0, 5.522, 2.917], [0.0, 0.0, 2.917], [1.594, 2.761, 2.917], [3.188, 5.522, 2.917], [-4.786, 2.762, 4.865], [-3.193, 5.527, 4.864], [-1.589, 2.769, 4.865], [0.0, 5.52, 4.864], [0.01, 0.004, 4.866], [1.594, 2.766, 4.874], [3.185, 5.523, 4.866], [-6.37, 3.679, 5.503], [3.196, 3.689, 5.503], [-3.189, 3.682, 5.512], [-1.595, 6.442, 5.508], [-1.594, 0.922, 5.5], [-0.007, 3.691, 5.51], [1.588, 6.445, 5.527], [-1.59, 0.903, 7.429], [-1.597, 6.439, 7.44], [-3.187, 3.674, 7.447], [3.127, 3.661, 7.459], [0.055, 3.66, 7.471], [-6.346, 3.759, 7.462], [1.568, 6.462, 7.473], [1.593, 2.778, 8.096], [-7.942, 2.763, 8.056], [-1.583, 2.745, 8.08], [-3.202, 5.526, 8.093], [3.178, 5.526, 8.086], [-4.772, 2.774, 8.134], [-0.029, 5.517, 8.142], [-7.81, 2.858, 9.943], [-1.553, 2.658, 9.972], [-3.236, 5.49, 9.99], [3.111, 5.534, 9.983], [-0.082, 5.522, 10.065], [-4.76, 2.845, 10.081], [1.547, 6.459, 10.663], [-1.556, 0.842, 10.68], [-3.103, 3.679, 10.74], [-1.674, 6.5, 10.771], [-6.326, 3.678, 10.778], [3.352, 3.81, 10.938], [-0.203, 3.753, 10.959], [1.59, 2.774, 11.55], [4.92, 4.794, 12.052], [-1.8, 4.003, 12.428], [1.243, 6.607, 12.715], [2.767, 4.786, 13.63], [-1.183, 6.218, 13.625], [-4.323, 3.398, 13.612], [-0.456, 2.069, 13.634], [-2.801, 1.599, 14.312], [1.984, 2.507, 14.214], [-6.769, 2.974, 14.207], [-3.561, 5.669, 14.354], [0.389, 4.376, 14.41], [5.168, 5.264, 14.585], [-1.98, 3.847, 15.202], [1.217, 6.634, 15.47], [-0.28, 1.968, 16.047], [-4.501, 3.552, 16.075], [2.854, 4.691, 16.096], [-1.28, 6.294, 16.113], [-3.567, 5.71, 17.191], [0.362, 4.393, 16.992], [-6.756, 2.941, 17.195], [-2.821, 1.617, 16.949], [1.984, 2.531, 17.964], [-1.994, 3.871, 17.842], [5.155, 5.294, 17.926], [1.216, 6.642, 17.948], [-0.407, 2.038, 18.604], [-4.402, 3.442, 18.667], [2.809, 4.819, 18.751], [-1.209, 6.218, 18.683], [-2.78, 1.645, 19.641], [-6.785, 2.983, 19.734], [0.348, 4.342, 19.62], [-3.562, 5.7, 19.717], [1.988, 2.501, 20.678], [-1.994, 3.885, 20.757], [5.168, 5.298, 20.634], [1.184, 6.666, 20.651], [-0.391, 2.032, 21.5], [-4.412, 3.42, 21.545], [2.787, 4.825, 21.352], [-1.202, 6.232, 21.509], [-2.788, 1.632, 22.21], [-6.77, 2.99, 22.369], [0.369, 4.362, 22.096], [-3.591, 5.676, 22.28], [1.265, 6.501, 23.272], [5.032, 5.244, 23.248], [-1.936, 3.907, 23.276], [1.978, 2.696, 23.256]]}, "structure_relaxed_in_r2scan": {"lattice_angstrom": [[6.377, 5.523, 0.0], [-7.971, 2.761, 0.0], [2.547, 0.723, 38.353]], "species": ["Ni", "Ni", "Ni", "Ga", "Ga", "Ga", "Ga", "Ni", "Ni", "Ni", "Ni", "Ni", "N", "Hf", "Hf", "Hf", "N", "Hf", "N", "Ga", "N", "N", "N", "Hf", "N", "Ga", "Ga", "N", "Ga", "Ga", "Ga", "N", "N", "N", "N", "N", "Ga", "Ga", "Ga", "Ga", "Ga", "Ga", "Ga", "Ga", "Ga", "N", "N", "N", "N", "N", "N", "N", "Ga", "Ga", "Ga", "Ga", "Ga", "Ga", "Ga", "N", "N", "N", "N", "N", "N", "N", "Ga", "Ga", "Ga", "Ga", "Ga", "Ga", "Ga", "N", "N", "N", "N", "N", "N", "N", "Ga", "Ga", "Ga", "Ga", "Ga", "Ga", "Ga", "N", "N", "N", "N", "N", "N", "N", "Ga", "Ga", "Ga", "Ga", "Ga", "Ga", "Ga", "N", "N", "N", "N", "N", "N", "N", "Ga", "Ga", "Ga", "Ga", "Ga", "Ga", "Ga", "N", "N", "N", "N", "N", "N", "N", "Ga", "Ga", "Ga", "Ga", "Ga", "Ga", "N", "N", "N", "N", "N", "N", "N", "Hf", "Hf", "Hf", "Hf", "Ni", "Ni", "Ni", "Ni", "Ga", "Ni", "Ga", "Ga", "Ga", "Ni", "Ni", "Ni", "Hf", "Hf", "Hf", "Hf", "Ni", "Ni", "Ni", "Ni", "Ga", "Ga", "Ga", "Ga", "Ni", "Ni", "Ni", "Ni", "Hf", "Hf", "Hf", "Hf", "Ni", "Ni", "Ni", "Ni", "Ga", "Ga", "Ga", "Ga", "Ni", "Ni", "Ni", "Ni", "Hf", "Hf", "Hf", "Hf"], "cartesian_positions_angstrom": [[-2.87, 1.38, -14.008], [-3.728, 5.53, -13.958], [-6.892, 2.759, -13.963], [1.122, 6.422, -13.438], [5.042, 5.036, -13.458], [1.84, 2.278, -13.421], [-2.176, 3.71, -13.132], [0.244, 4.062, -12.995], [-1.218, 6.072, -12.627], [-0.65, 1.799, -12.727], [2.682, 4.496, -12.558], [-4.722, 3.205, -12.6], [-3.287, 3.628, -11.354], [3.493, 6.573, -11.235], [-7.38, 2.836, -11.264], [-3.34, 5.859, -11.189], [1.786, 6.888, -9.93], [0.633, 5.374, -10.805], [-1.266, 6.437, -10.446], [0.068, 2.684, -10.574], [3.033, 4.484, -10.533], [-1.141, 1.121, -10.131], [-6.33, 4.081, -9.941], [-4.45, 3.42, -9.748], [-3.427, 5.416, -8.972], [-1.621, 6.506, -8.499], [3.009, 3.879, -8.613], [-0.07, 5.637, -7.584], [-1.601, 1.033, -8.218], [-0.043, 3.764, -8.194], [-6.535, 3.842, -7.995], [-1.675, 8.26, -7.531], [3.217, 5.557, -7.553], [-1.632, 2.87, -7.474], [-4.772, 2.959, -7.49], [1.585, 2.931, -7.494], [1.623, 6.551, -8.023], [-3.087, 4.234, -7.446], [-4.796, 2.783, -5.474], [-3.169, 5.501, -5.474], [-1.57, 2.745, -5.488], [-0.035, 5.542, -5.562], [-0.019, -0.025, -5.543], [1.617, 2.83, -5.537], [3.21, 5.507, -5.569], [-6.401, 3.714, -4.917], [3.212, 3.695, -4.87], [-3.184, 3.607, -4.8], [-1.586, 6.453, -4.86], [-1.59, 0.906, -4.895], [0.003, 3.711, -4.891], [1.59, 6.435, -4.938], [-6.377, 3.682, -2.917], [3.188, 3.682, -2.917], [-3.188, 3.682, -2.917], [-1.594, 6.443, -2.917], [-1.594, 0.92, -2.917], [0.0, 3.682, -2.917], [1.594, 6.443, -2.917], [-4.783, 2.761, -2.277], [-3.188, 5.522, -2.277], [-1.594, 2.761, -2.277], [0.0, 5.522, -2.277], [0.0, 0.0, -2.277], [1.594, 2.761, -2.277], [3.188, 5.522, -2.277], [-4.783, 2.761, -0.32], [-3.188, 5.522, -0.32], [-1.594, 2.761, -0.32], [0.0, 5.522, -0.32], [0.0, 0.0, -0.32], [1.594, 2.761, -0.32], [3.188, 5.522, -0.32], [-6.377, 3.682, 0.32], [3.188, 3.682, 0.32], [-3.188, 3.682, 0.32], [-1.594, 6.443, 0.32], [-1.594, 0.92, 0.32], [0.0, 3.682, 0.32], [1.594, 6.443, 0.32], [-6.377, 3.682, 2.277], [3.188, 3.682, 2.277], [-3.188, 3.682, 2.277], [-1.594, 6.443, 2.277], [-1.594, 0.92, 2.277], [0.0, 3.682, 2.277], [1.594, 6.443, 2.277], [-4.783, 2.761, 2.917], [-3.188, 5.522, 2.917], [-1.594, 2.761, 2.917], [0.0, 5.522, 2.917], [0.0, 0.0, 2.917], [1.594, 2.761, 2.917], [3.188, 5.522, 2.917], [-4.785, 2.758, 4.874], [-3.191, 5.524, 4.874], [-1.589, 2.766, 4.873], [0.0, 5.518, 4.874], [0.011, -0.0, 4.876], [1.595, 2.764, 4.887], [3.185, 5.521, 4.874], [-6.367, 3.676, 5.496], [3.198, 3.69, 5.493], [-3.188, 3.678, 5.509], [-1.593, 6.439, 5.508], [-1.593, 0.919, 5.497], [-0.008, 3.689, 5.503], [1.59, 6.442, 5.526], [-1.588, 0.904, 7.438], [-1.594, 6.435, 7.456], [-3.188, 3.67, 7.457], [3.134, 3.659, 7.465], [0.053, 3.659, 7.482], [-6.342, 3.752, 7.473], [1.572, 6.453, 7.487], [1.598, 2.775, 8.071], [-7.943, 2.764, 8.046], [-1.583, 2.744, 8.081], [-3.201, 5.521, 8.082], [3.186, 5.522, 8.088], [-4.77, 2.767, 8.136], [-0.022, 5.512, 8.144], [-7.818, 2.848, 9.945], [-1.557, 2.659, 9.987], [-3.232, 5.49, 9.997], [3.12, 5.525, 10.001], [-0.077, 5.509, 10.09], [-4.756, 2.837, 10.104], [1.556, 6.446, 10.679], [-1.549, 0.842, 10.684], [-3.105, 3.681, 10.741], [-1.673, 6.506, 10.715], [-6.33, 3.679, 10.773], [3.349, 3.803, 10.934], [-0.196, 3.723, 10.95], [1.596, 2.766, 11.557], [4.931, 4.783, 12.076], [-1.795, 3.982, 12.463], [1.234, 6.605, 12.732], [2.752, 4.775, 13.614], [-1.192, 6.179, 13.661], [-4.357, 3.376, 13.656], [-0.462, 2.052, 13.635], [-2.805, 1.583, 14.335], [1.975, 2.495, 14.212], [-6.797, 2.968, 14.302], [-3.592, 5.662, 14.367], [0.37, 4.355, 14.415], [5.166, 5.258, 14.61], [-2.022, 3.836, 15.198], [1.138, 6.657, 15.38], [-0.319, 1.99, 16.063], [-4.51, 3.544, 16.109], [2.826, 4.717, 16.075], [-1.318, 6.268, 16.136], [-3.619, 5.729, 17.185], [0.371, 4.404, 17.023], [-6.792, 2.961, 17.205], [-2.814, 1.622, 16.985], [1.967, 2.533, 17.977], [-1.998, 3.881, 17.868], [5.154, 5.307, 17.95], [1.201, 6.666, 17.925], [-0.402, 2.054, 18.686], [-4.402, 3.451, 18.714], [2.794, 4.826, 18.682], [-1.226, 6.21, 18.697], [-2.799, 1.624, 19.65], [-6.782, 2.966, 19.742], [0.376, 4.379, 19.627], [-3.58, 5.73, 19.702], [1.983, 2.503, 20.626], [-1.994, 3.896, 20.676], [5.188, 5.288, 20.68], [1.185, 6.685, 20.703], [-0.398, 2.04, 21.485], [-4.409, 3.43, 21.524], [2.786, 4.831, 21.341], [-1.199, 6.225, 21.52], [-2.777, 1.63, 22.231], [-6.787, 2.962, 22.386], [0.381, 4.358, 22.131], [-3.586, 5.713, 22.216], [1.288, 6.519, 23.293], [5.052, 5.251, 23.278], [-1.952, 3.933, 23.261], [2.018, 2.664, 23.212]]}}], "notes_on_the_results": {"notes": ["in its cell the two crystals have mixed, so the interface isn't abrupt: the barrier there is that of the mixed layer found, and not of the contact's own crystal and face, and the interface energy includes the heat of that reaction, as far as this thin cell and short search let it go", "the search could add or remove atoms at the chemical potentials given, as if from a reservoir, and the interface energy includes what that gained; had the two crystals been their only source, with pure elements left over, the same cells would give 2.06 J/m², or less if those elements reacted in turn"]}, "run_times": ["structure search with the learned potential PET-MAD (187 atoms): 1,172 s on 16 vCPUs (AMD EPYC).", "r²SCAN relaxation in our DFT code (187 atoms): 393 s on 16 vCPUs (Intel Xeon).", "r²SCAN single point in our DFT code (187 atoms): 1,622 s on 16 vCPUs (AMD EPYC)."]}